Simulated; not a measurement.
{"material": "Cd₀.₂₅Mg₀.₇₅Se/InP on InP(110)", "family": "junctions between semiconductors of different families", "design": {"substrate": "InP", "face": "110", "first": "Cd0.25Mg0.75Se", "second": "InP"}, "junction": "Cd₀.₂₅Mg₀.₇₅Se/InP on InP(110)", "substrate": "InP", "face": "110", "method": "VASP. Each layer is strained to the substrate's lattice and relaxed in r²SCAN+rVV10. Its band edges are HSE06's, plus the shift that spin–orbit coupling gives the valence edge in r²SCAN. A superlattice of the two, relaxed in r²SCAN, lines them up. An alloy's conduction edge is the centre of its lowest unfolded valley. Its valence edge comes from the centre of its cell's three top levels, split again by the standard three-band formula, with its parents' calculated splitting under this strain and the cell's own strength of spin–orbit coupling.", "check_against_measurements": {"summary": "Against 14 measured junctions between families, the barrier for holes missed by 0.38 eV on average and by up to 0.75. Ten have germanium or its tin alloy as one side, six of them from one laboratory, and all ten steps came out too large in size. Only two join a III–V to a II–VI, and both came out about 0.2 eV too small. The other two, with silicon and copper chloride, came out 0.6 eV too small, and silicon-rich layers were left out of these rules after that was seen. Ten were measured on (001), where the offset depends on the interface's make-up, and all were calculated on (110). Barriers for electrons missed by 0.34 on average, their changes were no better than predicting none, and the gaps weren't scored.", "properties": {"barrier for holes": {"bar": "missed, with values 0.38 eV off on average against a bar of 0.34, though its error in a change is 0.17 where predicting no change has 0.49", "least_change_taken_as_resolved": "0.65 eV"}}, "failed": {"barrier for electrons": "an error in a change of 0.34 eV, against a bar of 0.17 and 0.33 for predicting no change"}}, "limits": "The atoms are at rest and the interfaces abrupt. Each layer is taken as coherent and uniform, whether or not it could be grown so. This method's gaps are mostly too small, by up to about 0.3 eV in cubic III–V compounds, 0.5 in cubic II–VI ones and 0.9 in ZnO, so it can close a narrow gap that is really open. Real interfaces between families mix and dope each other, which is left out. Against the centre of the top levels in cells of 256 atoms, in r²SCAN without spin–orbit coupling, an alloy's valence edge was mostly within 0.04 eV, but up to 0.12 too low in alloys of very unlike anions, whose highest, partly localised level lay up to 0.18 above it. The small cell also mixes the valleys, so the conduction edge can lie 0.3 eV above the cell's lowest level, and is then uncertain by about 0.1.", "definition": "A barrier is the step in energy that a carrier meets in passing from the first layer into the second, as the mean of the superlattice's two interfaces. For electrons it is the second layer's conduction edge less the first's, and for holes the first layer's valence edge less the second's.", "barriers_eV": {"HSE06": {"electrons": -0.425, "holes": -1.118}, "HSE06 with spin–orbit coupling": {"electrons": -0.425, "holes": -1.054}}, "alignment_as_calculated": "of type I, with both carriers in the second layer, though its smaller barrier is near enough to zero for the method's error to change the type", "first_layer": {"material": "Cd0.25Mg0.75Se", "cell": "one special quasirandom structure of 32 atoms", "unstrained_a_by_Vegards_law_A": 5.979, "mean_strain_in_plane_percent": -1.57, "strain_along_growth_axis_percent": 1.46, "mean_tensile_stress_in_plane_GPa": -1.2, "mean_bond_lengths_A": {"Cd–Se": 2.635, "Mg–Se": 2.556}, "band_gap_eV": {"HSE06": 2.955, "HSE06 with spin–orbit coupling": 2.863}, "HSE06_valleys_above_conduction_edge_eV": {"Γ": [0.0], "X": [1.14, 1.14, 1.05], "Δ": [1.31, 1.3, 1.22], "L": [1.71, 1.72, 1.52, 1.55]}, "splitting_of_top_two_valence_bands_from_its_parents_under_this_strain_eV": 0.087, "small_cells_own_highest_level_above_the_valence_edge_eV": 0.037, "structure_before_relaxing": {"cell_A": [[8.323, 0.0, 0.0], [0.0, 11.77, 0.0], [0.0, 0.0, 8.536]], "symbols": ["Cd", "Se", "Cd", "Se", "Mg", "Se", "Mg", "Se", "Mg", "Se", "Cd", "Se", "Mg", "Se", "Mg", "Se", "Mg", "Se", "Cd", "Se", "Mg", "Se", "Mg", "Se", "Mg", "Se", "Mg", "Se", "Mg", "Se", "Mg", "Se"], "positions_A": [[0.0, 0.0, 1.067], [0.0, 1.471, 3.201], [2.081, 2.942, 3.201], [2.081, 4.414, 1.067], [0.0, 0.0, 5.335], [0.0, 1.471, 7.469], [2.081, 2.942, 7.469], [2.081, 4.414, 5.335], [0.0, 5.885, 1.067], [0.0, 7.356, 3.201], [2.081, 8.828, 3.201], [2.081, 10.299, 1.067], [0.0, 5.885, 5.335], [0.0, 7.356, 7.469], [2.081, 8.828, 7.469], [2.081, 10.299, 5.335], [4.161, 0.0, 1.067], [4.161, 1.471, 3.201], [6.242, 2.942, 3.201], [6.242, 4.414, 1.067], [4.161, 0.0, 5.335], [4.161, 1.471, 7.469], [6.242, 2.942, 7.469], [6.242, 4.414, 5.335], [4.161, 5.885, 1.067], [4.161, 7.356, 3.201], [6.242, 8.828, 3.201], [6.242, 10.299, 1.067], [4.161, 5.885, 5.335], [4.161, 7.356, 7.469], [6.242, 8.828, 7.469], [6.242, 10.299, 5.335]]}, "structure_after_relaxing": {"cell_A": [[8.323, 0.0, 0.0], [0.0, 11.77, 0.0], [0.0, 0.0, 8.579]], "symbols": ["Cd", "Se", "Cd", "Se", "Mg", "Se", "Mg", "Se", "Mg", "Se", "Cd", "Se", "Mg", "Se", "Mg", "Se", "Mg", "Se", "Cd", "Se", "Mg", "Se", "Mg", "Se", "Mg", "Se", "Mg", "Se", "Mg", "Se", "Mg", "Se"], "positions_A": [[-0.028, 0.006, 1.05], [-0.001, 1.414, 3.271], [2.095, 3.0, 3.226], [2.082, 4.445, 1.018], [-0.004, -0.026, 5.377], [-0.004, 1.492, 7.444], [2.083, 2.953, 7.511], [2.084, 4.449, 5.43], [-0.0, 5.918, 1.058], [-0.047, 7.294, 3.221], [2.094, 8.837, 3.229], [2.128, 10.27, 1.015], [-0.001, 5.912, 5.379], [0.0, 7.353, 7.506], [2.082, 8.823, 7.494], [2.095, 10.312, 5.419], [4.164, 0.023, 1.033], [4.163, 1.37, 3.208], [6.229, 3.005, 3.226], [6.244, 4.439, 1.013], [4.173, 0.02, 5.377], [4.165, 1.467, 7.498], [6.239, 2.955, 7.508], [6.239, 4.446, 5.432], [4.164, 5.92, 1.052], [4.221, 7.277, 3.222], [6.241, 8.836, 3.232], [6.173, 10.216, 1.069], [4.162, 5.913, 5.379], [4.161, 7.347, 7.501], [6.24, 8.827, 7.494], [6.235, 10.267, 5.368]]}}, "second_layer": {"material": "InP", "cell": "four atoms", "unstrained_a_by_Vegards_law_A": 5.885, "mean_strain_in_plane_percent": 0.0, "strain_along_growth_axis_percent": -0.0, "mean_tensile_stress_in_plane_GPa": -0.0, "mean_bond_lengths_A": {"In–P": 2.548}, "band_gap_eV": {"HSE06": 1.411, "HSE06 with spin–orbit coupling": 1.384}, "HSE06_valleys_above_conduction_edge_eV": {"Γ": [0.0], "L": [0.81, 0.81, 0.81, 0.81], "X": [0.97, 0.97, 0.97], "Δ": [1.04, 1.04, 1.04]}, "r2SCAN_splitting_of_top_two_valence_bands_eV": 0.0, "structure_before_relaxing": {"cell_A": [[4.161, 0.0, 0.0], [0.0, 5.885, 0.0], [0.0, 0.0, 4.161]], "symbols": ["In", "P", "In", "P"], "positions_A": [[0.0, 0.0, 1.04], [0.0, 1.471, 3.121], [2.081, 2.942, 3.121], [2.081, 4.414, 1.04]]}, "structure_after_relaxing": {"cell_A": [[4.161, 0.0, 0.0], [0.0, 5.885, 0.0], [0.0, 0.0, 4.161]], "symbols": ["In", "P", "In", "P"], "positions_A": [[0.0, 0.0, 1.04], [0.0, 1.471, 3.121], [2.081, 2.942, 3.121], [2.081, 4.414, 1.04]]}}, "superlattice_before_relaxing": {"cell_A": [[8.323, 0.0, 0.0], [0.0, 11.77, 0.0], [0.0, 0.0, 33.803]], "symbols": ["Cd", "Se", "Cd", "Se", "Mg", "Se", "Mg", "Se", "Mg", "Se", "Cd", "Se", "Mg", "Se", "Mg", "Se", "Mg", "Se", "Cd", "Se", "Mg", "Se", "Mg", "Se", "Mg", "Se", "Mg", "Se", "Mg", "Se", "Mg", "Se", "Cd", "Se", "Cd", "Se", "Mg", "Se", "Mg", "Se", "Mg", "Se", "Cd", "Se", "Mg", "Se", "Mg", "Se", "Mg", "Se", "Cd", "Se", "Mg", "Se", "Mg", "Se", "Mg", "Se", "Mg", "Se", "Mg", "Se", "Mg", "Se", "In", "P", "In", "P", "In", "P", "In", "P", "In", "P", "In", "P", "In", "P", "In", "P", "In", "P", "In", "P", "In", "P", "In", "P", "In", "P", "In", "P", "In", "P", "In", "P", "In", "P", "In", "P", "In", "P", "In", "P", "In", "P", "In", "P", "In", "P", "In", "P", "In", "P", "In", "P", "In", "P", "In", "P", "In", "P", "In", "P", "In", "P", "In", "P"], "positions_A": [[8.295, 0.006, 1.05], [8.321, 1.414, 3.271], [2.095, 3.0, 3.226], [2.082, 4.445, 1.018], [8.318, 11.744, 5.377], [8.319, 1.492, 7.444], [2.083, 2.953, 7.511], [2.084, 4.449, 5.43], [8.322, 5.918, 1.058], [8.275, 7.294, 3.221], [2.094, 8.837, 3.229], [2.128, 10.27, 1.015], [8.322, 5.912, 5.379], [0.0, 7.353, 7.506], [2.082, 8.823, 7.494], [2.095, 10.312, 5.419], [4.164, 0.023, 1.033], [4.163, 1.37, 3.208], [6.229, 3.005, 3.226], [6.244, 4.439, 1.013], [4.173, 0.02, 5.377], [4.165, 1.467, 7.498], [6.239, 2.955, 7.508], [6.239, 4.446, 5.432], [4.164, 5.92, 1.052], [4.221, 7.277, 3.222], [6.241, 8.836, 3.232], [6.173, 10.216, 1.069], [4.162, 5.913, 5.379], [4.161, 7.347, 7.501], [6.24, 8.827, 7.494], [6.235, 10.267, 5.368], [8.295, 0.006, 9.629], [8.321, 1.414, 11.85], [2.095, 3.0, 11.805], [2.082, 4.445, 9.597], [8.318, 11.744, 13.956], [8.319, 1.492, 16.023], [2.083, 2.953, 16.09], [2.084, 4.449, 14.009], [8.322, 5.918, 9.637], [8.275, 7.294, 11.8], [2.094, 8.837, 11.808], [2.128, 10.27, 9.594], [8.322, 5.912, 13.957], [0.0, 7.353, 16.085], [2.082, 8.823, 16.072], [2.095, 10.312, 13.998], [4.164, 0.023, 9.612], [4.163, 1.37, 11.786], [6.229, 3.005, 11.805], [6.244, 4.439, 9.592], [4.173, 0.02, 13.956], [4.165, 1.467, 16.077], [6.239, 2.955, 16.086], [6.239, 4.446, 14.011], [4.164, 5.92, 9.631], [4.221, 7.277, 11.801], [6.241, 8.836, 11.811], [6.173, 10.216, 9.648], [4.162, 5.913, 13.958], [4.161, 7.347, 16.08], [6.24, 8.827, 16.073], [6.235, 10.267, 13.946], [0.0, 0.0, 18.198], [0.0, 1.471, 20.279], [2.081, 2.942, 20.279], [2.081, 4.414, 18.198], [0.0, 0.0, 22.359], [0.0, 1.471, 24.44], [2.081, 2.942, 24.44], [2.081, 4.414, 22.359], [0.0, 0.0, 26.521], [0.0, 1.471, 28.601], [2.081, 2.942, 28.601], [2.081, 4.414, 26.521], [0.0, 0.0, 30.682], [0.0, 1.471, 32.762], [2.081, 2.942, 32.762], [2.081, 4.414, 30.682], [0.0, 5.885, 18.198], [0.0, 7.356, 20.279], [2.081, 8.828, 20.279], [2.081, 10.299, 18.198], [0.0, 5.885, 22.359], [0.0, 7.356, 24.44], [2.081, 8.828, 24.44], [2.081, 10.299, 22.359], [0.0, 5.885, 26.521], [0.0, 7.356, 28.601], [2.081, 8.828, 28.601], [2.081, 10.299, 26.521], [0.0, 5.885, 30.682], [0.0, 7.356, 32.762], [2.081, 8.828, 32.762], [2.081, 10.299, 30.682], [4.161, 0.0, 18.198], [4.161, 1.471, 20.279], [6.242, 2.942, 20.279], [6.242, 4.414, 18.198], [4.161, 0.0, 22.359], [4.161, 1.471, 24.44], [6.242, 2.942, 24.44], [6.242, 4.414, 22.359], [4.161, 0.0, 26.521], [4.161, 1.471, 28.601], [6.242, 2.942, 28.601], [6.242, 4.414, 26.521], [4.161, 0.0, 30.682], [4.161, 1.471, 32.762], [6.242, 2.942, 32.762], [6.242, 4.414, 30.682], [4.161, 5.885, 18.198], [4.161, 7.356, 20.279], [6.242, 8.828, 20.279], [6.242, 10.299, 18.198], [4.161, 5.885, 22.359], [4.161, 7.356, 24.44], [6.242, 8.828, 24.44], [6.242, 10.299, 22.359], [4.161, 5.885, 26.521], [4.161, 7.356, 28.601], [6.242, 8.828, 28.601], [6.242, 10.299, 26.521], [4.161, 5.885, 30.682], [4.161, 7.356, 32.762], [6.242, 8.828, 32.762], [6.242, 10.299, 30.682]]}, "superlattice_after_relaxing": {"cell_A": [[8.323, 0.0, 0.0], [0.0, 11.77, 0.0], [0.0, 0.0, 33.803]], "symbols": ["Cd", "Se", "Cd", "Se", "Mg", "Se", "Mg", "Se", "Mg", "Se", "Cd", "Se", "Mg", "Se", "Mg", "Se", "Mg", "Se", "Cd", "Se", "Mg", "Se", "Mg", "Se", "Mg", "Se", "Mg", "Se", "Mg", "Se", "Mg", "Se", "Cd", "Se", "Cd", "Se", "Mg", "Se", "Mg", "Se", "Mg", "Se", "Cd", "Se", "Mg", "Se", "Mg", "Se", "Mg", "Se", "Cd", "Se", "Mg", "Se", "Mg", "Se", "Mg", "Se", "Mg", "Se", "Mg", "Se", "Mg", "Se", "In", "P", "In", "P", "In", "P", "In", "P", "In", "P", "In", "P", "In", "P", "In", "P", "In", "P", "In", "P", "In", "P", "In", "P", "In", "P", "In", "P", "In", "P", "In", "P", "In", "P", "In", "P", "In", "P", "In", "P", "In", "P", "In", "P", "In", "P", "In", "P", "In", "P", "In", "P", "In", "P", "In", "P", "In", "P", "In", "P", "In", "P", "In", "P"], "positions_A": [[8.3, 0.062, 0.984], [8.322, 1.35, 3.298], [2.092, 2.933, 3.259], [2.082, 4.424, 1.065], [8.311, 11.708, 5.41], [8.319, 1.466, 7.461], [2.092, 2.915, 7.518], [2.085, 4.415, 5.446], [8.32, 5.919, 1.062], [8.269, 7.242, 3.256], [2.088, 8.782, 3.257], [2.119, 10.256, 1.058], [8.319, 5.87, 5.409], [-0.003, 7.317, 7.522], [2.084, 8.774, 7.51], [2.086, 10.269, 5.444], [4.175, 0.007, 1.055], [4.163, 1.31, 3.254], [6.232, 2.937, 3.256], [6.242, 4.416, 1.054], [4.176, -0.042, 5.415], [4.166, 1.422, 7.521], [6.232, 2.916, 7.518], [6.238, 4.407, 5.448], [4.165, 5.92, 1.058], [4.224, 7.234, 3.254], [6.244, 8.787, 3.261], [6.197, 10.205, 1.12], [4.165, 5.873, 5.408], [4.163, 7.308, 7.52], [6.238, 8.787, 7.508], [6.24, 10.221, 5.387], [8.304, -0.033, 9.637], [8.323, 1.37, 11.866], [2.096, 2.956, 11.8], [2.082, 4.409, 9.596], [8.311, 11.705, 13.97], [8.321, 1.439, 16.055], [2.08, 2.944, 16.098], [2.083, 4.412, 13.999], [8.32, 5.876, 9.64], [8.269, 7.249, 11.799], [2.091, 8.788, 11.809], [2.136, 10.227, 9.599], [8.319, 5.866, 13.948], [-0.001, 7.338, 16.057], [2.081, 8.835, 16.115], [2.086, 10.267, 13.997], [4.173, -0.027, 9.632], [4.163, 1.323, 11.796], [6.228, 2.959, 11.804], [6.243, 4.4, 9.594], [4.176, -0.051, 13.947], [4.164, 1.44, 16.043], [6.243, 2.944, 16.111], [6.241, 4.401, 14.01], [4.167, 5.875, 9.64], [4.224, 7.232, 11.808], [6.24, 8.792, 11.8], [6.18, 10.177, 9.65], [4.166, 5.865, 13.962], [4.163, 7.341, 16.064], [6.243, 8.844, 16.091], [6.241, 10.218, 13.925], [-0.001, -0.048, 18.293], [-0.001, 1.534, 20.272], [2.081, 3.007, 20.246], [2.081, 4.409, 18.128], [-0.001, 0.05, 22.348], [-0.001, 1.523, 24.425], [2.08, 2.994, 24.425], [2.08, 4.463, 22.342], [-0.001, 0.05, 26.504], [-0.001, 1.519, 28.585], [2.08, 2.992, 28.585], [2.08, 4.466, 26.507], [-0.001, 0.055, 30.674], [-0.004, 1.523, 32.748], [2.101, 2.914, 32.652], [2.081, 4.478, 30.659], [0.001, 5.834, 18.286], [0.0, 7.416, 20.268], [2.081, 8.891, 20.248], [2.08, 10.301, 18.138], [-0.0, 5.937, 22.349], [-0.001, 7.407, 24.431], [2.08, 8.878, 24.425], [2.08, 10.347, 22.344], [-0.001, 5.938, 26.514], [-0.001, 7.408, 28.6], [2.079, 8.883, 28.586], [2.08, 10.351, 26.505], [-0.0, 5.952, 30.698], [0.0, 7.356, 32.815], [2.084, 8.77, 32.645], [2.082, 10.36, 30.668], [4.162, -0.048, 18.287], [4.161, 1.532, 20.269], [6.242, 3.007, 20.249], [6.242, 4.412, 18.135], [4.161, 0.05, 22.348], [4.161, 1.522, 24.43], [6.241, 2.994, 24.424], [6.242, 4.464, 22.344], [4.161, 0.051, 26.513], [4.161, 1.518, 28.599], [6.241, 2.993, 28.581], [6.241, 4.467, 26.505], [4.16, 0.067, 30.7], [4.163, 1.47, 32.823], [6.22, 2.918, 32.639], [6.238, 4.483, 30.651], [4.161, 5.833, 18.288], [4.161, 7.416, 20.269], [6.242, 8.89, 20.241], [6.242, 10.3, 18.126], [4.161, 5.937, 22.349], [4.161, 7.408, 24.429], [6.241, 8.878, 24.426], [6.241, 10.345, 22.34], [4.161, 5.938, 26.51], [4.16, 7.411, 28.591], [6.241, 8.883, 28.594], [6.241, 10.349, 26.509], [4.158, 5.953, 30.683], [4.159, 7.345, 32.803], [6.237, 8.77, 32.661], [6.239, 10.359, 30.681]]}, "run_times": ["r²SCAN+rVV10 relaxation of a strained layer in VASP, 2 runs (4 to 32 atoms): 53 to 2,425 s each on 16 vCPUs (Intel Xeon).", "r²SCAN and HSE06 levels of a strained layer in VASP, 2 runs (4 to 32 atoms): 90 to 1,644 s each on 16 vCPUs (AMD EPYC, Intel Xeon).", "r²SCAN levels of a strained layer, without and with spin–orbit coupling, in VASP, 2 runs (4 to 32 atoms): 52 to 555 s each on 16 vCPUs (Intel Xeon).", "r²SCAN relaxation of the superlattice in VASP (128 atoms): 2,524 s on 60 vCPUs (AMD EPYC)."]}